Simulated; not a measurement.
{"formula": "BiVO4", "space_group": "I4_1/a", "property": "Seebeck coefficient against doping and temperature", "of": {"carriers": "electrons"}, "method": {"name": "Boltzmann equation at a constant relaxation time, on HSE06's bands with spin–orbit coupling, as our own script fitted them to its levels and r²SCAN's", "program": "The DFT code and BoltzTraP2 26.3.1"}, "notes": ["BoltzTraP2 interpolated the bands from 484 k-points that symmetry leaves distinct, and misses further points near the edges by about 1 meV.", "Each mass is that of one parabolic band with as many electrons and the same conductivity or Seebeck coefficient.", "The values without an axis are for grains of all orientations side by side.", "While one sign of carrier conducts, the coefficient depends on how the relaxation time changes with energy, and not on its length. The second set of values has scattering in proportion to the density of states, which in doped crystals missed measurements by more, nearly always falling short, and sometimes had the wrong sign.", "Doping only moves the Fermi level in the static crystal's bands, which is crude at 10²¹ per cm³. Phonon drag and polarons are left out, and whether the crystal can be so doped or so heated isn't calculated.", "The remaining notes are on the crystal's structure and ground state.", "With spin–orbit coupling a gap in r²SCAN is usually too narrow, so it needn't be nearer the real one than the gap without."], "caution": "Some of these results are doubtful; see the notes after them.", "structure": {"origin_choice": 2, "cell": {"a": 5.121, "c": 11.621}, "sites": [["Bi", "4a", 0, 0.25, 0.125], ["V", "4b", 0, 0.25, 0.625], ["O", "16f", 0.1391, 0.0011, 0.7037]], "relaxed_in": "r²SCAN", "starting_structure": "a measured one from the Crystallography Open Database"}, "values": {"net_doping_per_cm3": [1e+18, 1e+19, 1e+20, 1e+21], "seebeck_coefficient_microvolt_per_K": {"300 K": [-682, -484, -288, -106], "600 K": [-752, -554, -356, -162], "900 K": [-789, -590, -392, -196]}, "seebeck_coefficient_with_scattering_by_density_of_states_microvolt_per_K": {"300 K": [-635, -437, -245, -79], "600 K": [-716, -518, -321, -131], "900 K": [-760, -562, -364, -170]}, "seebeck_coefficient_by_axis_microvolt_per_K": {"a": {"300 K": [-682, -484, -288, -104], "600 K": [-749, -550, -352, -157], "900 K": [-784, -585, -387, -190]}, "c": {"300 K": [-680, -482, -288, -127], "600 K": [-795, -597, -400, -217], "900 K": [-838, -640, -442, -246]}}, "conductivity_over_relaxation_time_1e18_per_ohm_m_s": {"300 K": [0.018, 0.18, 1.8, 16], "600 K": [0.015, 0.15, 1.4, 13], "900 K": [0.012, 0.12, 1.2, 11]}, "conductivity_over_relaxation_time_by_axis_1e18_per_ohm_m_s": {"a": {"300 K": [0.026, 0.26, 2.5, 22], "600 K": [0.02, 0.2, 2.0, 18], "900 K": [0.016, 0.16, 1.6, 14]}, "c": {"300 K": [0.0037, 0.037, 0.36, 3.1], "600 K": [0.0034, 0.034, 0.34, 3.4], "900 K": [0.0035, 0.035, 0.35, 3.5]}}, "fermi_level_above_the_conduction_band_bottom_eV": {"300 K": [-0.14, -0.08, -0.02, 0.06], "600 K": [-0.34, -0.23, -0.1, 0.04], "900 K": [-0.56, -0.38, -0.2, -0.01]}, "conductivity_mass_in_electron_masses": {"300 K": [1.5, 1.5, 1.6, 1.8], "600 K": [1.9, 1.9, 2.0, 2.2], "900 K": [2.4, 2.4, 2.4, 2.6]}, "seebeck_mass_in_electron_masses": {"300 K": [4.3, 4.3, 4.3, 3.8], "600 K": [3.7, 3.7, 3.7, 3.4], "900 K": [3.3, 3.3, 3.3, 3.1]}, "highest_power_factor_over_relaxation_time_1e10_W_per_m_K2_s": {"300 K": 21, "600 K": 35, "900 K": 41}, "doping_at_that_power_factor_per_cm3": {"300 K": 4e+20, "600 K": 8e+20, "900 K": 1e+21}, "seebeck_coefficient_at_that_power_factor_microvolt_per_K": {"300 K": -166, "600 K": -181, "900 K": -196}, "gap_of_these_bands_eV": 3.09}, "ground_state": {"method": "r²SCAN", "program": "dft", "energy_above_hull_meV_per_atom": 0, "magnetic_order": "none"}, "notes_on_the_results": {"notes": ["The bands are r²SCAN's, corrected by a fit to HSE06's own levels at 38 k-points. Near the edges the fit misses a point that is left out of it by about 2 meV, on average.", "The bands have a gap of 3.09 eV, against a gap of 2.28 eV in r²SCAN with spin–orbit coupling.", "Within 0.3 eV of their bottom, the conduction bands have minima at a point near k = (0.49, 0.08, 0) (4 valleys). Here k is in the reciprocal axes of the conventional cell. Valleys with a barrier of under 15 meV between them count as one.", "The highest power factor is sought among the dopings of 10¹⁷ to 10²¹ per cm³ that give the coefficient the carriers' own sign, and leave the Fermi level within 0.5 eV of the gap. At 900 K it is still rising at one of those limits.", "The remaining notes are on the crystal's structure and ground state.", "The crystal's relaxation began in space group C2/c with 12 atoms in the primitive cell, and ended within 0.03 Å of the higher symmetry of space group I4_1/a.", "Without spin–orbit coupling, a wide gap in r²SCAN of an oxide of Bi is typically within about 10% of the measured edge of absorption."], "on_the_method": {"known_error": "In our only tests with gaps over 1 eV in r²SCAN, on three oxides and TiCoSb, whose gaps reach 2.2 eV, it fell short of all 14 measured coefficients, typically by a third."}}, "run_times": {"this_property": ["r²SCAN+SOC single point with band energies, 8 runs (12 atoms, 75 k-points): from 6 s (bands at 21 k-points) to 23 s (bands at 90 k-points) on 16 vCPUs (AMD EPYC), summing to 2.1 min.", "Gaussian-process model of a hybrid's correction to the bands, 3 runs: 1 to 2 s each on 4 vCPUs (AMD EPYC), summing to 5 s.", "HSE06+SOC single point with band energies, 2 runs (12 atoms, 32 k-points, light settings): 75 s (bands at 12 k-points) and 77 s (bands at 18 k-points) on 16 vCPUs (AMD EPYC).", "BoltzTraP2, band interpolation and Boltzmann transport (12 atoms, 8 bands, 484 irreducible k-points): 6 s on 4 vCPUs (AMD EPYC).", "BoltzTraP2, band interpolation and search for valleys (12 atoms, 8 bands, 484 irreducible k-points): 4 s on 4 vCPUs (AMD EPYC).", "Together these used 75 vCPU-minutes."]}}